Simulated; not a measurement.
{"formula": "Sc2Ti4In3C3", "space_group": "C2/c", "property": "Bader charges", "method": {"name": "r²SCAN, with Bader's analysis of the density", "program": "our DFT code", "known_error": "In our tests on over 100 crystals, our DFT code's and VASP's mean charges of an element differed by 0.01 e in the median, and by about 0.3 e at most, in perchlorates, where our DFT code's match a calculation with all the electrons."}, "notes": ["A Bader charge is not an oxidation state: in a salt it's usually smaller, and in an alloy it also counts how the atoms share the space.", "Our own script averages the atoms' charges, and gives any maximum of the density on a bond between two like atoms of a non-metal or metalloid to those atoms.", "Electrons between the atoms, as in an electride, count as an atom's unless the density has a maximum there."], "structure": {"cell": {"a": 9.622, "b": 5.558, "c": 14.732, "beta": 102.72}, "sites": [["Sc", "8f", 0.0499, 0.0805, 0.9097], ["Ti", "8f", 0.1086, 0.4104, 0.075], ["Ti", "8f", 0.2277, 0.42, 0.425], ["In", "4e", 0, 0.5326, 0.25], ["In", "8f", 0.1923, 0.1084, 0.2513], ["C", "4c", 0.25, 0.25, 0], ["C", "8f", 0.0871, 0.2611, 0.5]], "relaxed_in": "r²SCAN", "starting_structure": "a calculated one from the Open Quantum Materials Database"}, "values": {"mean_charges_e": {"Sc": 1.6, "Ti": 1.49, "In": -0.91, "C": -2.14}, "mean_basin_volumes_Å3": {"Sc": 10.9, "Ti": 10.4, "In": 27.9, "C": 15.0}}, "ground_state": {"method": "r²SCAN", "program": "our DFT code", "energy_above_hull_meV_per_atom": 56, "magnetic_order": "none"}, "run_times": {"this_property": ["Our DFT code, r²SCAN single point with Bader charges (24 atoms, 243 k-points): 46 s on 16 vCPUs (Intel Xeon)."]}}